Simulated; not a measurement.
{"material": "amorphous Ti₄₇Zn₃₄Nb₁₉ oxide", "nominal_atomic_percent": {"Nb": 6.9, "O": 63.7, "Ti": 17.06, "Zn": 12.34}, "how_its_cells_were_made": "The learned potential PET-MAD-S 1.6 cooled 6 melts of about 97 atoms (starting temperature 2800 to 3900 K) at 62 to 86 K/ps, with its pressure corrected to DFT's, to 45% of their starting temperature, and then to 300 K in a few ps. VASP, in r²SCAN+rVV10 without spin, then relaxed each glass's atoms and volume at 0 K. Springs kept the hot anions from pairing. So fast a quench leaves more disorder than a real glass has, and the composition may really crystallise or unmix.", "cell": "Number 4 of 6. One cell's values scatter about the glass's.", "atoms_in_the_cell": {"Nb": 6, "O": 61, "Ti": 17, "Zn": 12}, "structure": {"method": "A learned potential's quench, last relaxed in r²SCAN+rVV10 by our DFT code.", "cubic_cell_side_angstrom": 10.506, "positions_angstrom": {"Nb": [[6.71, 1.34, 4.14], [5.74, 7.63, 0.83], [2.01, 0.44, 10.49], [8.06, 9.86, 9.48], [4.73, 2.57, 6.83], [9.64, 7.21, 3.25]], "O": [[3.5, 1.24, 7.31], [7.79, 3.36, 8.57], [10.5, 5.82, 4.08], [8.39, 0.56, 4.96], [5.94, 9.28, 1.67], [6.3, 2.06, 6.01], [6.76, 3.3, 3.77], [7.99, 1.61, 2.57], [9.21, 5.64, 9.33], [4.28, 3.63, 2.51], [9.72, 6.93, 1.36], [3.16, 6.38, 8.28], [9.59, 2.75, 6.41], [0.01, 3.17, 9.06], [0.92, 5.26, 6.71], [7.39, 1.11, 9.95], [1.64, 10.07, 8.89], [5.19, 6.59, 2.31], [4.1, 4.86, 10.36], [6.07, 10.07, 4.92], [1.4, 2.24, 4.69], [5.67, 5.52, 4.9], [7.49, 3.84, 0.8], [2.28, 6.36, 1.86], [3.43, 9.04, 2.68], [9.89, 4.18, 1.42], [7.16, 6.46, 0.46], [6.61, 8.66, 9.67], [5.11, 2.26, 0.45], [1.17, 9.6, 1.18], [1.42, 8.33, 7.1], [3.32, 7.32, 5.08], [9.55, 8.63, 8.89], [2.44, 2.33, 10.2], [2.7, 0.94, 2.24], [9.42, 0.53, 8.39], [2.51, 4.72, 4.22], [9.52, 8.94, 6.17], [0.6, 0.6, 6.36], [3.76, 10.35, 0.14], [8.3, 5.48, 6.16], [3.95, 4.34, 6.83], [8.04, 5.5, 3.16], [1.88, 3.4, 1.9], [6.54, 7.77, 6.01], [5.31, 3.25, 8.58], [8.87, 9.63, 0.68], [4.2, 8.79, 7.51], [9.61, 3.18, 3.98], [8.16, 7.96, 4.1], [5.29, 1.07, 2.99], [0.09, 0.46, 3.39], [1.45, 4.91, 10.19], [1.55, 7.6, 9.84], [7.33, 9.77, 7.5], [6.03, 6.04, 8.29], [0.62, 8.37, 3.57], [4.15, 7.56, 10.37], [3.81, 2.29, 5.06], [0.24, 1.44, 0.59], [2.56, 10.08, 4.84]], "Ti": [[2.71, 8.26, 8.37], [8.67, 5.49, 0.5], [3.7, 3.31, 0.78], [10.09, 1.56, 4.88], [2.34, 1.05, 5.82], [0.67, 3.21, 0.36], [7.2, 6.28, 4.95], [4.53, 5.12, 8.47], [2.84, 3.12, 3.65], [2.59, 6.31, 0.09], [1.7, 10.06, 2.92], [9.24, 2.34, 8.1], [7.68, 9.35, 5.79], [8.29, 3.53, 2.75], [10.46, 9.57, 7.52], [6.65, 2.74, 10.04], [4.43, 10.35, 1.91]], "Zn": [[10.45, 8.34, 0.16], [3.51, 7.08, 3.19], [1.09, 5.04, 2.68], [4.66, 8.75, 5.51], [1.63, 8.27, 5.21], [0.52, 5.16, 8.5], [2.65, 5.62, 5.99], [5.96, 8.04, 7.94], [9.42, 0.57, 1.8], [7.8, 5.26, 7.98], [5.63, 4.83, 3.12], [10.0, 4.59, 5.62]]}}, "density": {"method": "The volume that VASP's r²SCAN+rVV10 gave after the learned potential's quench.", "known_error": "It was 4% from the measured density (root mean square) in 45 oxide glasses and dense films.", "g_per_cm3": 4.48}, "thermal_conductivity": {"method": "Calculated by the harmonic theory of Allen and Feldman, in r²SCAN+rVV10 without spin, by our plane-wave PAW DFT code. That relaxed the cell's atoms again at its volume, to 0.003 eV/Å, and found its force constants by perturbation theory, at 500 eV and Γ. They were interpolated to 4×4×4 wavevectors, with the long-ranged forces of the Born charges. A mode's diffusivity sums its couplings to the others by the heat flux, and we gave that sum's delta function a Gaussian's standard deviation of 1.2 meV, which is four spacings of the lower half of the modes. The modes have Bose–Einstein statistics, and the structure is frozen at every temperature. Anharmonicity, the long free paths of sound waves, any electrons' heat and a film's interfaces are left out.", "known_error": "It usually reads low, and it failed its check on films. For about 55 bulk oxide glasses at room temperature, it gave a median 0.8 of the measured value, and 0.65 to 1.1 for eight in ten. About a quarter of those were measured as diffusivities, which we multiplied by our own heat capacities. For 19 oxide and nitride films the median was 0.8 too, but that range was 0.5 to 1.6, and it predicted the changes between one laboratory's films no better than assuming none. In–Zn and In–Ga–Zn oxides read 0.45 to 0.75, and no oxide of Hf or Zr could be checked. Other temperatures are nearly unchecked, and the cold values can be much lower still, as Si₃N₄'s was at 100 K.", "at_300_k_w_per_m_k": 0.942, "along_x_y_and_z_at_300_k_w_per_m_k": [0.991, 0.937, 0.899], "by_temperature_w_per_m_k": {"100 K": 0.475, "150 K": 0.658, "200 K": 0.786, "250 K": 0.877, "300 K": 0.942, "400 K": 1.02, "500 K": 1.07, "600 K": 1.1}}, "dielectric_response": {"method": "Perturbation theory in r²SCAN+rVV10 by our DFT code, on a shifted 2×2×2 mesh, with the ions' part from the harmonic modes at Γ. One soft mode can dominate that part in a cell.", "known_error": "These weren't themselves checked against measurements. In 356 oxide cells both constants were a median 2% above those of a method in VASP, whose static constant erred by about 25% against measured oxides. That one was 1.6 to 1.8 times too high for five of nine films with much La or Zr, and only 0.4 to 0.6 of the four highest measured constants, those of Nb₂O₅, SrTa₂O₆, LaLuO₃ and a bismuth borate.", "electronic_dielectric_constant": 4.82, "static_dielectric_constant": 25.1, "mean_born_charges_e": {"Nb": 5.97, "O": -2.45, "Ti": 5.02, "Zn": 2.36}}, "run_times": ["r²SCAN+rVV10 relaxation, perturbation theory with a field and Allen–Feldman sums in our DFT code (96 atoms): 494 s on 16 vCPUs (AMD EPYC)."]}